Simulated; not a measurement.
{"property": "core-level binding energies and their shifts (XPS)", "surface": "Ru(0001), with a full layer of H in fcc hollows", "species": "AlCl3 (aluminium trichloride), adsorbed whole. Its Al is bonded to 1 Ru of the surface.", "structure_from": "r²SCAN+rVV10 in our DFT code relaxed it, after a search with a learned potential. It's the lowest structure found in which the adsorbate stays whole, and its reactions, which may lead lower, weren't searched for. In that functional it lies at -0.75 eV from the clean slab and the free adsorbate.", "series": ["Core levels after adsorption of the methylaluminium chlorides on Ru(0001), with a full layer of H in fcc hollows, changing the number of Cl", "Core levels after adsorption of compounds of Al on Ru(0001), with a full layer of H in fcc hollows, changing the ligands", "Core levels after adsorption of the compounds MCl3 on Ru(0001), with a full layer of H in fcc hollows, changing the central atom M", "Core levels after adsorption of AlCl3 on Ru(0001), changing how the surface is ended"], "slab": "The slab was cut from the bulk crystal, with 4 atomic layers. The lowest 2 are held at the bulk's places. Here its cell has 64 Ru, 16 H, Al and 3 Cl in all, on 1.01 nm², which makes 0.99 of the added species per nm².", "definition": "A binding energy is the energy that takes one electron out of that atom's core shell, with the other electrons relaxed and the nuclei held, as in the main line of an X-ray photoelectron spectrum (XPS). It counts from the Fermi level. For a shift from a gas, the clean face's work function is added. A shift is this line less the other, so that a positive one is a higher binding energy. Its initial-state part is the change in the depth of the shell's Kohn–Sham level without a hole, and its final-state part is the rest, which is negative where the hole is better screened. Satellites, multiplets and vibrations are left out.", "method": "Plane-wave PAW DFT in VASP 6.6.1, in r²SCAN, RPBE and PBEsol, all on that one structure, with a cutoff of 450 eV, real-space projectors, Gaussian smearing of 0.15 eV, a shifted 3×3 mesh, and the Coulomb kernel cut off across the vacuum. The PAW files are Ru, H, Al_GW and Cl_GW. Each energy is the difference of two self-consistent total energies, with and without the hole (ΔSCF). The hole is spherical and has no spin, and the rest of the core is frozen. The runs have no spin. The electron goes to the Fermi level. Our own classical correction, for a charge and its mirror image with the calculated dipole, takes out the repulsion of the hole's periodic images. Charges are Bader's, from critic2, and count the hole's own. They're only a rough guide to a shift, since a hole makes its atom's basin swell, and the border between two atoms of one element moves easily. So a species' gain of Bader electrons overstates what the hole draws from the slab, most of all where its atom is bonded to the surface. A bond here is a distance within about 0.4 Å of the sum of two covalent radii.", "scale": "The calculation gives only differences, so each functional is made to match one measured line of each element, which no shift depends on: Al 2p3/2 at 72.7 eV from the Fermi level in aluminium (as given by Preobrajenski et al., 2021); Cl 2p3/2 at 207.39 eV in HCl gas (as given by Beach, 1985); Ru 3d5/2 at 280 eV from the Fermi level in ruthenium (as given by the X-Ray Data Booklet).", "known_errors": "Our lab check was on faces of metals, clean and with atoms or small molecules. r²SCAN missed 19 measured shifts of the substrate's own top atoms by 0.07 eV on average, or 20% of their mean size (RPBE by 0.06 eV and PBEsol by 0.06 eV), and by 0.1 at most, and had the right sign in 15 of the 15 of 0.2 eV or more. It missed 34 binding energies by 0.20 eV on average, or 0.05% (RPBE by 0.26 eV and PBEsol by 0.27 eV), and by 0.7 at most. In a change of those from one species or surface to another it missed by 0.29 eV, or 23% of the changes' mean size. That met our own marks. It had no case like this one, with such a species on this sort of substrate, so these values' errors may be larger. The scale of Al is set in a metallic crystal, and carries over to other materials less well. On such scales r²SCAN's binding energies of gases were off from measurements by -0.1 to +0.1 eV for Sn, -1.2 to -0.3 eV for Ti, -1.1 to -0.3 eV for Cr, +0.3 to +0.4 eV for Fe and +0.2 to +0.9 eV for Co (at most 0.3%), and no other element was tested. A distance between such a line and another element's has that error too, and shifts between like compounds should be surer. On the molecules by which we chose the PAW files, r²SCAN's shifts differed on average from those of all-electron PySCF, whose whole core relaxes, by 0.15 eV for Al (6%; 6 molecules; 0.09 eV in the final-state part alone), 0.09 eV for Cl (3%; 7 molecules; 0.03 eV in the final-state part alone) and 0.34 eV for Ru (5%; 3 molecules; 0.07 eV in the final-state part alone). In tests on Al, Cu or Ru, a line moved by 0.02 eV on average and 0.07 at most with the holes twice as far apart, at the same coverage (6 holes, in PBEsol); by 0.01 eV on average and 0.02 at most with a finer k-mesh (6 holes, in PBEsol); by 0.04 eV on average and 0.14 at most with a cutoff of 600 eV and exact projectors (6 holes, in r²SCAN). At the top of a tall species the holes' distance moved one by 0.11 eV. No thicker slab of a metal was tested. No shift of a surface species from a free molecule was checked against measurements, and such a one also has the error of the face's vacuum level. The lines are for this coverage, and include the field of the species in the other cells. In three PBEsol tests outside metals, a quarter of the coverage moved a line by 0.14 to 0.37 eV, or 14 to 27% of the species' change to the vacuum level. A line also depends on its structure: bonds 0.02 Å shorter moved one molecule's Hf 4f by 0.22 eV.", "substrate": {"about": "Its own lines are of a hole in a supercell of 96 atoms of the bulk crystal, at the slab's calculated lattice. The scales' crystals have lattices of their own, so even a pure metal's line can differ a little from the one that sets its scale.", "binding_energy_eV": {"Ru 3d5/2": {"r²SCAN": 279.99, "RPBE": 280.0, "PBEsol": 279.99}}, "clean_face's_work_function_eV": {"r²SCAN": 5.0, "RPBE": 4.84, "PBEsol": 5.03}, "work_function_with_the_species_in_r²SCAN_eV": 6.26}, "lines": [{"line": "Al 2p3/2", "atom": "Al1", "which_is": "Al in AlCl3, bonded to 3 Cl, and to Ru of the surface", "atoms_like_it_with_itself": 1, "bond_lengths_ang": {"Cl": [2.13, 2.13, 2.13], "surface Ru": [2.78]}, "height_over_the_clean_face's_outermost_heavy_atom_ang": 2.9, "binding_energy_eV": {"r²SCAN": 73.67, "RPBE": 73.6, "PBEsol": 73.5}, "shifts": [{"from": "free AlCl3's Al bonded to 3 Cl", "eV": {"r²SCAN": -3.97, "RPBE": -3.95, "PBEsol": -3.88}, "initial-state_part_in_r²SCAN_eV": -1.39, "final-state_part_in_r²SCAN_eV": -2.58}], "in_r²SCAN": {"bader_charge_without_and_with_the_hole_e": [2.32, 2.05], "species'_gain_of_bader_electrons_with_the_hole": 0.9, "correction_for_the_hole's_images_already_included_eV": -0.06}}, {"line": "Cl 2p3/2", "atom": "Cl2", "which_is": "Cl in AlCl3, bonded to Al", "atoms_like_it_with_itself": 3, "bond_lengths_ang": {"Al": [2.13]}, "height_over_the_clean_face's_outermost_heavy_atom_ang": 3.5, "binding_energy_eV": {"r²SCAN": 197.88, "RPBE": 197.92, "PBEsol": 197.92}, "shifts": [{"from": "free AlCl3's Cl bonded to Al", "eV": {"r²SCAN": -3.54, "RPBE": -3.58, "PBEsol": -3.49}, "initial-state_part_in_r²SCAN_eV": -1.44, "final-state_part_in_r²SCAN_eV": -2.1}], "in_r²SCAN": {"bader_charge_without_and_with_the_hole_e": [-0.78, -0.02], "species'_gain_of_bader_electrons_with_the_hole": 0.33, "correction_for_the_hole's_images_already_included_eV": -0.14}}, {"line": "Ru 3d5/2", "atom": "Ru3", "which_is": "surface Ru bonded to 3 H and 9 Ru, and to Al of the species", "atoms_like_it_with_itself": 1, "bond_lengths_ang": {"H": [1.76, 1.76, 1.76], "Ru": "2.69 to 2.72", "species Al": [2.78]}, "height_over_the_clean_face's_outermost_heavy_atom_ang": 0.1, "binding_energy_eV": {"r²SCAN": 279.77, "RPBE": 279.78, "PBEsol": 279.74}, "shifts": [{"from": "the substrate's own line", "eV": {"r²SCAN": -0.22, "RPBE": -0.21, "PBEsol": -0.26}, "initial-state_part_in_r²SCAN_eV": -0.27, "final-state_part_in_r²SCAN_eV": 0.05}], "in_r²SCAN": {"bader_charge_without_and_with_the_hole_e": [-0.09, -0.38], "correction_for_the_hole's_images_already_included_eV": 0.0}}], "agreement_of_the_functionals": {"shifts_whose_sign_they_agree_on": 3, "shifts_whose_sign_they_disagree_on": 0, "their_mean_span": "0.07 eV, or 3% of the shifts' mean size"}, "clean_face's_top_atoms'_binding_energies_in_r²SCAN_eV": ["Ru bonded to 3 H and 9 Ru, 0.0 Å deep: 279.77", "Ru bonded to 12 Ru, 2.1 Å deep: 280.10"], "structure": {"about": "In Å, with z along the outward normal. The atoms with lines are numbered, and the rest of the species and the slab's nearest atoms follow.", "cell_ang": [[10.788, 0.0, 0.0], [-5.394, 9.343, 0.0], [0.0, 0.0, 20.0]], "atoms": ["Al1 0.00 0.00 0.00", "Cl2 0.75 -1.90 0.60", "Ru3 -0.01 -0.01 -2.78", "Cl 1.28 1.60 0.59", "Cl -2.02 0.30 0.61", "H -1.25 -0.80 -1.81", "H 1.30 -0.68 -1.82", "H -0.09 1.46 -1.81", "Ru -0.01 -1.56 -4.97", "Ru 1.34 0.77 -4.97", "Ru -1.36 0.77 -4.97", "Ru 1.35 -2.35 -2.87", "Ru 1.34 2.34 -2.86", "Ru -2.72 -0.01 -2.87", "Ru -1.37 2.35 -2.87", "Ru 2.71 -0.01 -2.87", "Ru -1.37 -2.36 -2.87", "H 2.74 1.54 -1.85", "H -2.73 1.60 -1.86", "H -0.04 -3.16 -1.85", "H 1.34 3.91 -1.82", "H 2.71 -3.14 -1.82", "H -4.08 -0.79 -1.82"]}, "run_times": ["the ground state of a slab in VASP, in PBEsol and then RPBE and then r²SCAN (84 atoms): 1,132 s on 16 vCPUs (AMD EPYC).", "a core hole of a slab in VASP, in PBEsol and then RPBE and then r²SCAN, 3 runs (84 atoms): 1,068 to 1,860 s each on 16 vCPUs (AMD EPYC, Intel Xeon)."]}